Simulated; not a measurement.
{"formula": "Zr2AgIn", "space_group": "I4/mmm", "property": "optical response and colour of a metal", "method": {"name": "r²SCAN", "program": "dft", "known_error": "In our tests on 21 metals, its reflectance near 633 nm missed the measured one by 4 percentage points in the median, but by 19 to 28 in copper, TiN and AuAl₂, and in an earlier test by 38 in VN."}, "notes": ["The spectrum is that of independent particles, without local fields or spin–orbit coupling. The free electrons' damping isn't calculated, but taken as 0.1 eV. The transitions between bands are smeared by 0.1 eV, and their lifetimes, which would smooth peaks and dips, are left out.", "A reflectance is a flat surface's at normal incidence, and the colour is that of its mirror reflection in daylight. They and ε are means over polarisations. The film is free-standing and has that mean ε, and the sunlight is AM1.5G. The sphere is far smaller than the wavelength, and a value for a range is a mean over photon energy. The dip is the lowest clear local minimum from 390 to 750 nm, and its place is only rough.", "r²SCAN puts the filled d bands of Ag too high, so any transitions from them begin too low, in a true metal by some tenths of an eV. These are the figures of the magnetic order that is given, and can change much with that order. The plasma energy and colour can be far off if the moments are false.", "The lowest plasmon is taken as the first energy at which ε₁ rises through zero with an ε₂ under 2, or under 5 if that zero is sharp. The strongest peak of energy loss can lie far higher. Over 8 eV ε₁ often grazes zero, so the plasmon can be many eV wide, and another zero could have counted. Its energy hasn't been tested against measurement."], "caution": "The crystal's structure or ground state is in some doubt; see the notes after the results.", "structure": {"cell": {"a": 4.428, "c": 8.577}, "sites": [["Zr", "4d", 0, 0.5, 0.25], ["Ag", "2a", 0, 0, 0], ["In", "2b", 0, 0, 0.5]], "relaxed_in": "r²SCAN", "starting_structure": "a calculated one from the Alexandria database"}, "values": {"unscreened_plasma_energy_of_free_electrons_eV": 4.56, "least_unscreened_plasma_energy_over_polarisations_eV": 3.15, "polarisation_of_plasmon_and_onset": "across c", "lowest_plasmon_eV": 12.99, "interband_onset_eV": null, "reflectance_percent": {"450 nm": 48, "550 nm": 45, "633 nm": 46, "650 nm": 47}, "permittivity_at_633_nm": {"ε1": 1.2, "ε2": 14}, "dip_in_reflectance": {"wavelength_nm": 510, "reflectance_percent": 45}, "interband_ε2": {"0.5 eV": 37, "0.75 eV": 35, "1 eV": 26, "1.25 eV": 18, "1.5 eV": 16, "2 eV": 14, "3 eV": 13, "5 eV": 8.0}, "colour_CIELAB": {"L*": 73, "a*": 2, "b*": -2, "C*": 3}, "sunlight_absorbed_by_an_opaque_piece_percent": 45, "daylight_through_a_10_nm_film_percent": 31, "width_of_hyperbolic_range_eV": 0.0, "absorption_of_a_small_sphere_in_water_um2_per_um3": {"400 to 700 nm": 17, "700 to 1350 nm": 7.5}, "mean_interband_ε2_from_800_to_2500_nm": 26}, "ground_state": {"method": "r²SCAN", "program": "dft", "energy_above_hull_meV_per_atom": 52, "magnetic_order": "antiferromagnetic", "kind_of_order_is_decided_in_this_method": false}, "notes_on_the_results": {"notes": ["The free electrons' plasma energy is 4.56 eV (5.1 across c and 3.2 along c). The plasmon is given for light polarised across c, where the crystal conducts best. That polarisation's ε₁ first rises through zero at 1.78 eV, but with an ε₂ of 13 that is too damped to count as a plasmon. The lowest zero that is sharp, or has little loss, is the plasmon at 12.99 eV.", "Up to 8 eV, the mean ε₂ of the transitions between bands has a local peak of 9.5 at 5.6 eV. For light polarised across c, the ε₂ of the transitions between bands is already over 1 at 0.3 eV, the lowest energy that is looked at, so no onset is given. A clear window, in which it stays under 1 just above the plasmon, is looked for only where the plasmon lies under 5 eV.", "At 633 nm, by axis, ε is 2.0 + 13i across c and −0.39 + 15i along c. Depending on the polarisation, it reflects 45% across c and 50% along c, a contrast of 5 points.", "The absorption of a small sphere of it in water has no strong, clear peak between 0.5 and 5 eV, but rises to 47 μm² per μm³ by 5 eV. The sphere's plasmon needs ε₁ near −3.5 and a small ε₂.", "From 5.33 eV to 6.52 eV, ε₁ is negative for one polarisation and positive for another, and that is the widest of several such stretches. But to count as hyperbolic it has to be larger in size than ε₂ in both, and no such range is 0.05 eV wide. Within that stretch it comes nearest at 5.96 eV, where ε is −3.7 + 8.3i across c and 3.3 + 7.7i along c.", "The remaining notes are on the crystal's structure and ground state.", "The magnetic order is undecided, since the lowest states are too close to rank with confidence. DFT often gives a metal weak moments that the real one lacks, so this one's may not be real."]}, "run_times": {"this_property": ["r²SCAN single point with independent-particle optics (8 atoms, 1,600 k-points, 127 bands, k·p interpolation between the k-points, spin-polarised): 1.9 min on 16 vCPUs (AMD EPYC)."]}}